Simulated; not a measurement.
{"step": "cyclo[C(CH3)(NCH3)N(CH3)Si]* → SiC(CH3)(NCH3)2*", "face": "NiSi(010)", "about": "Part of a network of reactions for the thermal atomic layer deposition of NiSi on itself. The slab was cut from the crystal at rev-vdW-DF2's lattice (a = 5.156, b = 3.364, c = 5.600 Å), and is 6.7 Å thick, with its lowest 40% of atoms held and Ni and Si outermost. In rev-vdW-DF2 its surface energy is 16% above that of the lowest face that was tried, (111), at chemical potentials midway between those of the film's equilibria with its two neighbouring solids. In rev-vdW-DF2's tests of this slab with Cl, CO and an adatom, a finer k-mesh than the energies' moved an energy of adsorption by up to 0.01 eV (0.9%), a wider cell (where the site was the same) by 0.05 eV (3.9%), and more held layers by 0.03 eV (2.3%), where the percentages are of those energies' mean size. Large adsorbates in the wide cell also shift the top atoms sideways, by up to 0.5 Å, which those tests don't cover. ", "method": "Plane-wave PAW DFT in our DFT code. rev-vdW-DF2 made the structures and vibrations, from starts that learned potentials proposed, and r²SCAN+rVV10, optB88-vdW and RPBE are single points on those structures. optB88-vdW is close kin to rev-vdW-DF2, so their agreement shows little, and RPBE has no dispersion, so it binds large fragments too weakly. A star marks what is adsorbed. Each fragment is alone in its cell on a clean face, where a film that grows is crowded and rough. Energies are electronic, with no zero-point energy unless they say so. The slab is Ni40Si40, with its lowest 32 atoms held, in a cell of 1.16 nm² by 25 Å, with a dipole correction. Its k-mesh is 2×2 shifted for structures and 3×3 shifted for energies, which are extrapolated from a Gaussian smearing of 0.2 eV. Each energy had a search for lower electronic states. rev-vdW-DF2's also tested for a magnet, and the other methods have spin only where it found one. Wavenumbers are with the slab held still, so by the reduced mass the stretch of a bond to one of its atoms is too low, by up to about half where that atom is much the lighter. Reactants and products are each at their lowest found, and apart, from runs that aren't among those timed here. Atoms count as bonded within 1.22 times the sum of their covalent radii plus 0.1 Å, and hollows of different stacking aren't told apart.", "search": "The learned potential PET-MAD began 18 scans and 40 guesses with the bonds half made, and refined the lowest, which it also tried at 24 other places. Another learned potential climbed from 32 copies of the lowest tops. A second search began from a low pose of cyclo[C(CH3)(NCH3)N(CH3)Si]* that DFT had relaxed. DFT tried 2 of the lowest paths, and a lower one may exist. Moves between sites and conformers are taken to be faster than the step. One calculator jumped between all these structures, which is the likely cause of any warning on its trajectory's energy.", "known_errors": ["Against 15 barriers of small molecules on Ru, Rh, Ir and NiAl, derived from measurements (three are those of functionals that match molecular beams, one of them RPBE), the mean absolute error was 0.41 eV (46% of the mean size) in rev-vdW-DF2, 0.50 (55%) in r²SCAN+rVV10, 0.35 (39%) in optB88-vdW and 0.16 (18%) in RPBE. On average rev-vdW-DF2 put the 7 from the gas 0.56 eV (77%) too low, the 5 splittings on the surface 0.29 eV (31%) too low and the 3 recombinations 0.28 eV (22%) too high. In rev-vdW-DF2, 29 differences between them of over 0.2 eV (0.87 on average) were 58% off, and 86% had the right sign. So rev-vdW-DF2 missed our pass mark (0.2 eV and 25%, with differences under 50% off and 85% right in sign). RPBE met it. Trends between faces are barely tested. No measured case had a halogen, a precursor or a large ligand, or was on Mo or a silicide.", "A random 162 steps were searched again on PET-MAD alone, about three times as hard and from another seed. In rev-vdW-DF2 its top was over 0.1 eV lower (about 14% of a typical barrier) in 24, and that much higher in 11. Only 10 of the lower ones were converged saddles that lead to the products, and those were at most 0.5 eV lower.", "As a test of the program alone, VASP made r²SCAN+rVV10 single points on the same structures for 1099 steps of smaller fragments without spin. Its barriers differed from our DFT code's by a mean 0.004 eV (0.6% of their mean size), and by at most 0.03."], "outcome": "The top is a saddle that was converged on DFT's forces, with a negative curvature along its mode. DFT relaxations from its two sides gave the structures before and after it. Those could stop at 0.05 eV/Å, so either may be a shelf and no true minimum.", "top_above_the_reactants_eV": {"rev-vdW-DF2": 0.53, "r²SCAN+rVV10": 0.63, "optB88-vdW": 0.52, "RPBE": 0.74, "range": "0.22 eV, 36% of their mean size (0.11 eV without RPBE)"}, "reaction_energy_eV": {"rev-vdW-DF2": -0.05, "r²SCAN+rVV10": -0.11, "optB88-vdW": -0.05, "RPBE": -0.01, "range": "0.10 eV, of values near zero (0.06 eV without RPBE)", "signs": "too near zero to tell"}, "rates": {"about": "By transition-state theory, at kT/h over the highest in free energy of the top and the two sides, with no tunnelling, diffusion or count of equivalent paths. Where two fragments meet, a constant is per site, and is to be multiplied by both coverages. The adsorbate's atoms vibrate harmonically on a rigid slab, with imaginary modes and those under 50 cm⁻¹ raised to that, which understates the entropy of what is loosely bound.", "°C": [200, 300, 400], "forward": {"rev-vdW-DF2_zero_point_change_to_the_top_eV": -0.03, "rev-vdW-DF2_prefactor_over_the_top_at_300_°C_per_s": "4.8e+12", "log10_rate_constant_per_s": {"rev-vdW-DF2": [7.3, 8.2, 8.9], "r²SCAN+rVV10": [6.2, 7.4, 8.2], "optB88-vdW": [7.5, 8.4, 9.0], "RPBE": [5.1, 6.4, 7.4], "range": [2.4, 2.0, 1.6], "range_without_RPBE": [1.3, 1.0, 0.8]}}, "backward": {"rev-vdW-DF2_zero_point_change_to_the_top_eV": -0.05, "rev-vdW-DF2_prefactor_over_the_top_at_300_°C_per_s": "1.5e+13", "log10_rate_constant_per_s": {"rev-vdW-DF2": [7.5, 8.5, 9.3], "r²SCAN+rVV10": [5.8, 7.1, 8.1], "optB88-vdW": [7.7, 8.7, 9.4], "RPBE": [5.7, 7.0, 8.0], "range": [2.0, 1.7, 1.4], "range_without_RPBE": [1.9, 1.6, 1.3]}}}, "in_rev-vdW-DF2": {"apart": {"cyclo[C(CH3)(NCH3)N(CH3)Si]*": "N to 1 Si; C to 1 Si; Si to 2 Ni and 3 Si", "SiC(CH3)(NCH3)2*": "N to 1 Ni and 1 Si; Si to 3 Ni and 2 Si; N to 1 Si"}, "along_the_path": {"before": {"eV_against_the_top_on_the_structures_mesh": -0.02, "parting_Si11–N12_Å": 1.98, "bonded": "N to 1 Si (×2); Si to 2 Ni and 1 Si"}, "top": {"eV_against_the_top_on_the_structures_mesh": 0.0, "parting_Si11–N12_Å": 2.21, "bonded": "N to 1 Si (×2); Si to 2 Ni and 1 Si"}, "after": {"eV_against_the_top_on_the_structures_mesh": -0.2, "parting_Si11–N12_Å": 2.9, "bonded": "N to 1 Si (×2); Si to 2 Ni and 2 Si"}}, "at_the_top": {"bonds_to_the_slab_Å": {"N5–Si(s)": [1.79], "Si11–Ni(s)": [2.17, 2.33], "Si11–Si(s)": [2.89], "N12–Si(s)": [1.83]}, "own_bonds_Å": {"C1–N5": 1.45, "N5–C6": 1.42, "C6–C7": 1.52, "C6–Si11": 1.93, "C6–N12": 1.52, "Si11–N12": 2.21, "N12–C13": 1.47}, "bader_charge_e": -0.97, "bader_charges_e": {"C1": 0.32, "N5": -1.4, "C6": 0.07, "C7": 0.03, "Si11": 0.95, "N12": -1.36, "C13": 0.3}, "work_function_eV": {"clean": 5.01, "with_it": 3.96}, "d_band_centre_of_the_bonded_atoms_when_clean_eV": -1.77, "largest_move_of_a_slab_atom_Å": 0.25, "wavenumbers_cm-1": "127i 62 111 133 149 168 194 221 230 249 272 296 310 360 391 452 474 542 668 707 884 1010 1024 1052 1066 1076 1081 1134 1151 1212 1351 1382 1393 1395 1411 1414 1428 1447 1453 2765 2904 2911 2943 2965 2981 2996 3016 3042", "structure_Å": "C1 0.00 0.00 2.37; H2 -0.09 1.06 2.09; H3 0.98 -0.37 1.99; H4 0.02 -0.04 3.47; N5 -1.13 -0.75 1.85; C6 -1.37 -2.02 2.45; C7 -1.23 -2.06 3.96; H8 -1.76 -1.19 4.37; H9 -1.69 -2.96 4.39; H10 -0.18 -2.02 4.29; Si11 -2.90 -2.85 1.61; N12 -0.71 -3.18 1.72; C13 -0.41 -4.37 2.53; H14 -1.28 -4.68 3.13; H15 0.45 -4.19 3.20; H16 -0.15 -5.21 1.87; Si(s) -1.83 -0.56 0.21; Ni(s) -3.94 -1.61 -0.06; Ni(s) -3.43 -4.18 -0.03; Si(s) 0.16 -3.11 0.11"}}, "doubts": ["Some of these results are doubtful; see the notes after them."], "notes_on_the_results": {"doubts": ["SiC(CH3)(NCH3)2* moves an atom of the slab by 1.15 Å, so it doesn't simply lie on the face as that was cut."]}, "run_times": ["a search for a fragment's poses with the learned potential PET-MAD (96 atoms): 1,240 s on 16 vCPUs (AMD EPYC).", "a search for a step's saddles with the learned potential PET-MAD, 2 runs (96 atoms): 720 to 3,691 s each on 16 vCPUs (AMD EPYC).", "rev-vdW-DF2 search for a saddle and its ends in our DFT code, with the learned potential PET-MAD choosing the steps, 3 runs (96 atoms): 191 to 11,083 s each on 16 vCPUs (AMD EPYC, Intel Xeon).", "rev-vdW-DF2 relaxation of a slab in our DFT code (80 atoms): 40 s on 16 vCPUs (Intel Xeon).", "rev-vdW-DF2 single point on a slab in our DFT code, with a search for lower electronic states, 3 runs (80 to 96 atoms): 38 to 545 s each on 16 vCPUs (AMD EPYC, Intel Xeon).", "r²SCAN+rVV10 single point on a slab in our DFT code, with a search for lower electronic states, 2 runs (80 to 96 atoms): 296 to 477 s each on 16 vCPUs (AMD EPYC, Intel Xeon).", "optB88-vdW single point on a slab in our DFT code, with a search for lower electronic states, 2 runs (80 to 96 atoms): 35 to 77 s each on 16 vCPUs (AMD EPYC, Intel Xeon).", "RPBE single point on a slab in our DFT code, with a search for lower electronic states, 2 runs (80 to 96 atoms): 28 to 46 s each on 16 vCPUs (AMD EPYC).", "searches for saddles and their ends with a learned potential, and not DFT (96 atoms): 15 s on one shared H100.", "rev-vdW-DF2 force constants of an adsorbate by finite differences in our DFT code, 3 runs (96 atoms): 728 to 1,556 s each on 16 vCPUs (Intel Xeon)."]}